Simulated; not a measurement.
{"material": "amorphous Zr₅₅Co₄₅", "nominal_atomic_percent": {"Co": 45.0, "Zr": 55.0}, "how_its_cells_were_made": "The learned potential PET-OMat-S 1.0 cooled 4 melts of about 100 atoms (starting temperature 1800 to 2000 K) at 14 to 16 K/ps, with its pressure corrected to DFT's, to 45% of their starting temperature, and then to 300 K in a few ps. VASP, in r²SCAN at one k-point, with collinear spin from a ferromagnetic start, then relaxed each glass's atoms and volume at 0 K. So fast a quench leaves more disorder than a real glass has, and the composition may really crystallise or unmix.", "cell": "Number 1 of 4. One cell's values scatter about the glass's.", "atoms_in_the_cell": {"Co": 44, "Zr": 54}, "structure": {"method": "A learned potential's quench, relaxed in r²SCAN by VASP.", "cubic_cell_side_angstrom": 11.869, "positions_angstrom": {"Co": [[6.25, 2.64, 1.46], [0.98, 1.79, 5.68], [5.57, 6.2, 5.06], [10.19, 11.31, 7.25], [10.88, 2.62, 1.85], [6.04, 11.85, 0.77], [1.82, 11.47, 5.26], [11.64, 9.68, 8.79], [4.22, 8.37, 4.47], [1.99, 10.51, 1.63], [3.71, 11.18, 8.78], [6.78, 6.95, 7.37], [0.43, 1.79, 9.82], [9.8, 7.41, 6.46], [5.96, 11.44, 5.13], [9.62, 0.14, 2.76], [5.7, 9.3, 0.81], [0.71, 7.79, 1.97], [5.29, 2.94, 8.94], [10.91, 5.68, 10.6], [5.73, 2.22, 5.35], [1.5, 11.3, 10.08], [10.22, 4.67, 3.76], [3.45, 7.75, 10.58], [6.85, 5.39, 1.36], [7.94, 3.2, 4.8], [8.87, 3.53, 6.88], [1.73, 5.62, 1.94], [8.25, 0.15, 9.03], [8.04, 8.09, 0.42], [1.26, 4.17, 10.12], [6.44, 5.43, 9.23], [6.18, 10.92, 7.49], [3.18, 3.45, 2.74], [1.58, 5.76, 6.04], [7.56, 7.69, 9.63], [11.33, 11.62, 5.14], [9.72, 10.03, 0.49], [11.05, 4.06, 8.69], [9.09, 8.47, 4.56], [2.04, 8.05, 6.12], [1.87, 0.54, 0.14], [10.7, 7.68, 0.68], [3.64, 4.01, 5.56]], "Zr": [[10.07, 8.17, 10.19], [4.01, 1.44, 1.25], [10.89, 9.76, 2.83], [8.96, 5.79, 8.31], [11.61, 9.28, 6.31], [8.52, 3.65, 2.24], [10.72, 1.82, 7.59], [8.21, 0.99, 0.28], [10.94, 4.61, 6.2], [5.92, 7.36, 2.67], [9.01, 7.08, 2.43], [5.79, 7.04, 11.29], [1.09, 3.76, 4.04], [7.53, 1.11, 6.81], [5.37, 8.97, 8.82], [7.72, 10.13, 2.19], [1.27, 0.04, 7.75], [3.81, 10.49, 11.32], [8.16, 5.83, 5.07], [3.23, 8.08, 1.3], [4.25, 1.37, 7.27], [3.9, 4.97, 0.86], [2.16, 8.95, 8.78], [1.37, 3.06, 0.72], [1.88, 9.29, 3.87], [1.32, 6.42, 11.26], [1.71, 3.52, 7.51], [5.87, 0.56, 9.8], [10.54, 3.05, 11.03], [1.11, 0.63, 3.03], [7.49, 10.06, 10.84], [11.25, 5.18, 1.54], [2.97, 1.97, 10.05], [8.6, 5.63, 11.38], [4.6, 10.53, 2.89], [5.65, 4.1, 3.59], [11.23, 0.4, 0.77], [0.64, 9.52, 11.65], [10.21, 1.98, 4.42], [3.74, 5.13, 9.5], [6.96, 1.1, 3.3], [8.51, 9.4, 7.82], [3.81, 10.21, 6.26], [8.06, 2.86, 9.16], [3.15, 6.13, 3.92], [3.61, 1.48, 4.41], [11.65, 6.85, 4.35], [6.54, 8.74, 5.42], [4.05, 6.78, 6.88], [6.08, 3.64, 11.2], [0.31, 6.49, 8.21], [6.09, 4.27, 6.88], [8.8, 10.89, 5.02], [10.52, 11.58, 9.93]]}}, "density": {"method": "The volume that VASP's r²SCAN gave after the learned potential's quench.", "known_error": "Against 31 measured amorphous metals it was 3% high on average, and its root-mean-square error in a change was 9%.", "g_per_cm3": 7.47}}